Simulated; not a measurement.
{"formula": "AgSbF4", "space_group": "I4_1md", "property": "electric field gradients and quadrupole couplings", "method": {"name": "r²SCAN", "program": "dft", "known_error": "In our tests on 74 crystals, 83 quadrupole couplings of various elements lay typically 10% from the measured ones, and within 25% four times in five, though small ones can be far off."}, "notes": ["The gradients are for atoms at rest. Vzz is the tensor's principal value of largest size. A coupling is the size of eQVzz/h, for the isotope's tabulated quadrupole moment Q (Stone, IAEA, INDC(NDS)-0833, 2021). A site's number counts its element's sites in the structure's order.", "Spin–orbit coupling is left out, which can move the gradients at and beside Sb. In our tests it moved some heavy elements' by next to nothing, and Bi's in Bi₂Se₃ by over half.", "The remaining notes are on the crystal's structure and ground state.", "r²SCAN puts Cu's and Ag's filled d levels too high, so such a compound's gap is typically 1 to 2 eV too narrow, and can close."], "values": {"sites": {"Ag": {"Vzz_1e21_V_per_m2": 8.51, "asymmetry": 0.69}, "Sb": {"Vzz_1e21_V_per_m2": -32.6, "asymmetry": 0.46, "Vzz_axis": "along c", "isotope": "121Sb", "quadrupole_coupling_size_MHz": 428, "highest_NQR_line_MHz": 124}, "F1": {"Vzz_1e21_V_per_m2": 9.64, "asymmetry": 0.17}, "F2": {"Vzz_1e21_V_per_m2": 12.3, "asymmetry": 0.48}}}, "structure": {"cell": {"a": 8.465, "c": 6.183}, "sites": [["Ag", "4a", 0, 0, 0], ["Sb", "4a", 0, 0, 0.4408], ["F", "8b", 0, 0.2385, 0.4941], ["F", "8b", 0, 0.3442, 0.928]], "relaxed_in": "r²SCAN", "starting_structure": "a calculated one from the Alexandria database"}, "ground_state": {"method": "r²SCAN", "program": "dft", "energy_above_hull_meV_per_atom": 102, "magnetic_order": "none"}, "notes_on_the_results": {"notes": ["By Löwdin's projections, Sb's p orbital along the axis of Vzz holds 0.72 electrons, and the two across it 0.44 each on average. These counts move charge from anions to cations, so they compare only between sites with like neighbours, and to about 0.03 electron. In our tests such counts followed large changes of a gradient, but not always those of about 10%."]}, "run_times": {"this_property": ["r²SCAN single point with electric field gradients (12 atoms, 192 k-points): 16 s on 4 vCPUs (AMD EPYC).", "r²SCAN single point (12 atoms, 192 k-points): 20 s on 4 vCPUs (AMD EPYC).", "Together these used 2.4 vCPU-minutes."]}}